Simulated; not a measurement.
{"formula": "C20H20N2O8Zn", "space_group": "P-1", "property": "Bader charges", "method": {"name": "r²SCAN+rVV10, with Bader's analysis of the density", "program": "our DFT code", "known_error": "In our tests on over 100 crystals, our DFT code's and VASP's mean charges of an element differed by 0.01 e in the median, and by about 0.3 e at most, in perchlorates, where our DFT code's match a calculation with all the electrons."}, "notes": ["Sites are numbered by element in the order of the structure's list, and are given only where an element's atoms differ by 0.05 e or more.", "A Bader charge is not an oxidation state: in a salt it's usually smaller, and in an alloy it also counts how the atoms share the space.", "Our own script averages the atoms' charges, and gives any maximum of the density on a bond between two like atoms of a non-metal or metalloid to those atoms.", "The remaining notes are on the crystal's structure and ground state.", "The gap in r²SCAN+rVV10 is typically 20 to 30% too narrow, by our tests."], "structure": {"cell": {"a": 5.623, "b": 7.922, "c": 10.612, "alpha": 105.76, "beta": 96.27, "gamma": 98.45}, "sites": [["N", "2i", 0.005, 0.1944, 0.1866], ["H", "2i", 0.1303, 0.7739, 0.3885], ["H", "2i", 0.1307, 0.9894, 0.6054], ["H", "2i", 0.2386, 0.5581, 0.2487], ["H", "2i", 0.2593, 0.2405, 0.9448], ["H", "2i", 0.3155, 0.7335, 0.8766], ["H", "2i", 0.3278, 0.5157, 0.6663], ["H", "2i", 0.3262, 0.1432, 0.2683], ["H", "2i", 0.3392, 0.3507, 0.4887], ["H", "2i", 0.3859, 0.5432, 0.108], ["H", "2i", 0.4581, 0.1165, 0.9326], ["Zn", "1a", 0, 0, 0], ["C", "2i", 0.0022, 0.4372, 0.4346], ["C", "2i", 0.1298, 0.719, 0.1264], ["C", "2i", 0.1729, 0.7109, 0.7933], ["C", "2i", 0.1801, 0.5894, 0.6729], ["C", "2i", 0.1844, 0.2214, 0.2879], ["C", "2i", 0.1896, 0.3393, 0.4117], ["C", "2i", 0.2938, 0.8709, 0.4366], ["C", "2i", 0.2924, 0.9926, 0.5586], ["C", "2i", 0.3217, 0.635, 0.1884], ["C", "2i", 0.4961, 0.1227, 0.6223], ["O", "2i", 0.0853, 0.3597, 0.8943], ["O", "2i", 0.2086, 0.8619, 0.099], ["O", "2i", 0.3325, 0.155, 0.9846], ["O", "2i", 0.4692, 0.2398, 0.7384]], "relaxed_in": "r²SCAN+rVV10", "starting_structure": "a measured one from the Crystallography Open Database"}, "values": {"mean_charges_e": {"N": -1.33, "H": 0.19, "Zn": 1.39, "C": 0.37, "O": -1.24}, "charges_of_unlike_sites_e": {"H1": 0.06, "H2": 0.07, "H3": 0.04, "H4": 0.64, "H5": 0.14, "H6": 0.08, "H7": 0.11, "H8": 0.07, "H9": 0.09, "H10": 0.62, "C1": -0.02, "C2": 1.74, "C3": 0.55, "C4": -0.02, "C5": 0.54, "C6": -0.04, "C7": -0.04, "C8": -0.02, "C9": 0.47, "C10": 0.5, "O1": -1.26, "O2": -1.28, "O3": -1.27, "O4": -1.16}, "mean_basin_volumes_Å3": {"N": 13.4, "H": 5.0, "Zn": 9.0, "C": 9.3, "O": 15.3}}, "ground_state": {"method": "r²SCAN+rVV10", "program": "our DFT code", "energy_above_hull_meV_per_atom": 190, "magnetic_order": "none"}, "run_times": {"this_property": ["Our DFT code, r²SCAN+rVV10 single point with Bader charges (51 atoms, 96 k-points): 33 s on 16 vCPUs (AMD EPYC)."]}}